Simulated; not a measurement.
{"formula": "Bi2W2O9", "space_group": "Pbcn", "property": "point defect", "of": {"defect": "W vacancy"}, "method": {"name": "HSE06 supercell at one k-point, with the atoms held where r²SCAN left them after a search in PBEsol, and corrected for its size", "program": "VASP 6.6.1, with our DFT code for the band gap and the permittivities, and pydefect 0.10.1 for the correction", "known_error": "This sort of defect wasn't checked systematically, but donors' levels deeper than 0.1 eV were 0.3 eV from measured ones on average, and anion vacancies' 0.5 eV."}, "notes": ["Charges from +4 to −6 were calculated, in a supercell of 208 atoms whose images lie 10.9 Å apart. There, at one mean-value k-point, away from Γ, VASP relaxed 109 defect structures with PBEsol, and then, with r²SCAN, the best at each charge that the defect held. A relaxation stops, often at its first step in the second functional, once it is predicted to gain under 4 meV more in the first or 8 meV in the second, and that gain is counted. One that runs out of steps may have up to 50 meV left. The size correction (after Kumagai and Oba) uses a static permittivity of 31 to 56 by axis.", "Each charge's spin was chosen at a k-point that splits degenerate levels, and in PBEsol unless another came close there, so a higher one may be the true one. Only the nearest neighbours are listed, so longer bonds may be left out.", "In such a compound of Bi and W, HSE06's gap may be too wide as well as too narrow, and the levels' depths err with it."], "caution": "Some of these results are doubtful; see the notes after them.", "structure": {"cell": {"a": 23.836, "b": 5.436, "c": 5.458}, "sites": [["Bi", "8d", 0.1963, 0.2282, 0.1342], ["W", "8d", 0.0764, 0.2543, 0.6666], ["O", "4c", 0, 0.6911, 0.25], ["O", "8d", 0.0655, 0.0424, 0.4254], ["O", "8d", 0.0879, 0.4694, 0.9937], ["O", "8d", 0.1515, 0.1809, 0.7268], ["O", "8d", 0.2498, 0.012, 0.4141]], "relaxed_in": "r²SCAN", "starting_structure": "a measured one from the Crystallography Open Database"}, "values": {"host_band_gap_eV": 3.57, "stable_charges": null, "transition_levels": [{"charges": "+3/-1", "above_valence_band_eV": null, "below_conduction_band_eV": null}, {"charges": "-1/-2", "above_valence_band_eV": 1.61, "below_conduction_band_eV": 1.95}, {"charges": "-2/-3", "above_valence_band_eV": 2.21, "below_conduction_band_eV": 1.35}, {"charges": "-3/-6", "above_valence_band_eV": null, "below_conduction_band_eV": null}]}, "ground_state": {"method": "r²SCAN", "program": "our DFT code", "energy_above_hull_meV_per_atom": 0, "magnetic_order": "none"}, "notes_on_the_results": {"notes": ["VASP then ran HSE06 on ten of the defect's structures and on the perfect cell, with the atoms held. Those are the states that were stable in r²SCAN or might become so, and the hybrid hasn't tested any other charge. The valence-band top is the perfect cell's highest level, moved by r²SCAN's step from its k-point to the true top, and the gap of 3.6 eV is HSE06's by our DFT code. These values leave out spin–orbit coupling, which narrows the ground state's gap by 0.09 eV.", "The study in r²SCAN has these doubts. The closed shell at a charge of 0 came out unstable beside a stable open one, from whose structure it wasn't started. So a lower form or spin of it may have been missed, and its energy and levels aren't settled. The closed shell at a charge of −4 came out unstable beside a stable open one, from whose structure it wasn't started. So a lower form or spin of it may have been missed, and its energy and levels aren't settled. That charge may be the lowest in mid-gap, so the energy there isn't settled. The hybrid ran only on its structures, so a level beside a charge of 0 and −4 isn't settled here either.", "As the Fermi level rises through the gap, the defect's charge seems to go from +3 to −1, then −2, then −3, then −6. (+3/−1) isn't settled, and came out 1.44 eV above the valence-band top and 2.13 eV below the conduction-band bottom. It takes more than one electron at once (negative U), and there the charge +2 lies 0.16 eV higher, +1 lies 0.51 eV higher and 0 lies 1.13 eV higher. (−1/−2) lies 1.61 eV above the valence-band top and 1.95 eV below the conduction-band bottom. (−2/−3) lies 2.21 eV above the valence-band top and 1.35 eV below the conduction-band bottom. (−3/−6) isn't settled, and came out 2.27 eV above the valence-band top and 1.29 eV below the conduction-band bottom. It takes more than one electron at once (negative U), and there the charge −4 lies 0.22 eV higher and −5 lies 0.49 eV higher.", "Counting from the valence-band top, the study from r²SCAN's energies, in the same gap, has (+3/−1) at 1.33 eV; (−1/−2) at 1.56 eV; (−2/−3) at 2.10 eV; (−3/−6) at 2.16 eV. Not all of that study's levels are settled.", "At a charge of −6, its 5 nearest O (at first 1.77 to 2.15 Å away) move by 0.2 to 0.4 Å outwards. At a charge of −3, with one unpaired electron and 92% of the atoms' spin on two O, one O atom nearby moves 1.2 Å, and then has 1 O at 1.32 Å. At a charge of −2, with two unpaired electrons and 96% of the atoms' spin on two O, one O atom nearby moves 1.3 Å, and then has 1 O at 1.22 Å. At a charge of −1, with one unpaired electron and 94% of the atoms' spin on three O, one O atom nearby moves 1.8 Å, into the empty site, and then has 2 O at 1.36 Å. At a charge of +3, with one unpaired electron and 79% of the atoms' spin on three O, one O atom nearby moves 1.9 Å, into the empty site, and then has 2 O at 1.34 to 1.37 Å, while one other O atom moves 1.8 Å, and 5 atoms have between them formed 3 O–O bonds of 1.22 to 1.37 Å.", "At a charge of +3, HSE06 leaves a force of 1.5 eV/Å, net of any in the perfect cell, on an atom, so that state might gain up to some tenths of an eV by relaxing.", "At a charge of −2 and −4 at least one starting structure didn't settle, or rearranged the whole cell, and is left out. It didn't settle on every site, so a lower one may have been missed. At a charge of −4 or above, the vacancy's holes can bond the anions around it in many ways. So further starting structures brought those anions together, or moved one towards the empty site. The most promising new structures, if any, were also relaxed in r²SCAN, and count where it finds them clearly lower. A still lower one isn't ruled out. At a charge of −6 the correction for the cell's size is 1.5 eV. It takes the charge as a point, and hasn't been tested here at so high a charge, so what rests on that state is less sure than usual.", "In r²SCAN another spin lay about as low at a charge of +3. The hybrid wasn't run with that spin, so such a charge may be more stable than it seems here.", "The remaining notes are on the crystal's structure and ground state.", "The crystal's relaxation began in space group Pna2_1 with 52 atoms in the primitive cell, and ended within 0.03 Å of the higher symmetry of space group Pbcn.", "Without spin–orbit coupling, a wide gap in r²SCAN of an oxide of Bi is typically within about 10% of the measured edge of absorption."]}, "run_times": {"this_property": ["Our DFT code, r²SCAN single point (52 atoms, 18 k-points): 45 s on 4 vCPUs (AMD EPYC).", "Our DFT code, r²SCAN single point (52 atoms, 50 k-points): 35 s on 16 vCPUs (AMD EPYC).", "Our DFT code, HSE06 single point with band energies (52 atoms, 18 k-points, bands at 4 k-points): 6.8 min on 32 vCPUs (AMD EPYC).", "Our DFT code, r²SCAN single point with band energies (52 atoms, 30 k-points, bands at 4 k-points): 36 s on 16 vCPUs (AMD EPYC).", "Our DFT code, r²SCAN DFPT Γ-point phonons, permittivity and Born charges with their ground state (52 atoms, 24 k-points, further k-points of its own for the field's response): 12 min on 16 vCPUs (AMD EPYC).", "pydefect, finite-size charge corrections, 117 runs: 2 to 6 s each on 4 vCPUs, summing to 7.6 min.", "Its runs, timed or not, include those on the perfect crystal, and the semilocal search for the defect's structures."]}}